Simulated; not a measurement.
{"step": "Ti(NH)I* → Ti(HI)N*", "face": "TiN(100)", "about": "Part of a network of reactions for the thermal atomic layer deposition of TiN on itself. The slab was cut from the crystal at rev-vdW-DF2's lattice (a = 4.230 Å), and is 6.4 Å thick, with its lowest 50% of atoms held and N and Ti outermost. In rev-vdW-DF2 it had the lowest surface energy of 6 endings with the film's own formula, of 6 low-index faces that aren't polar, each in its smallest cell. In rev-vdW-DF2's tests of this slab with Cl, CO and an adatom, a finer k-mesh than the energies' moved an energy of adsorption by up to 0.03 eV (1.4%), a wider cell (where the site was the same) by 0.010 eV (0.5%), and more held layers by 0.12 eV (6.2%), where the percentages are of those energies' mean size. Its low work function can bring the program's warning of density in the vacuum, but 7.5 Å more vacuum moved the energies of NH₃, NH₂ and Br by under 0.001 eV (0.1% of their binding). Vibrations are taken on a rigid slab, so by the reduced mass the stretch of a bond to one of its N, other than H's, can be a quarter or more too low.", "method": "Plane-wave PAW DFT in our DFT code. rev-vdW-DF2 made the structures and vibrations, from starts that learned potentials proposed, and r²SCAN+rVV10, optB88-vdW and RPBE are single points on those structures. optB88-vdW is close kin to rev-vdW-DF2, so their agreement shows little, and RPBE has no dispersion, so it binds large fragments too weakly. A star marks what is adsorbed. Each fragment is alone in its cell on a clean face, where a film that grows is crowded and rough. Energies are electronic, with no zero-point energy unless they say so. The slab is Ti48N48, with its lowest 48 atoms held, in a cell of 1.07 nm² by 25 Å, with a dipole correction. Its k-mesh is 2×2 shifted for structures and 3×3 for energies, which are extrapolated from a Gaussian smearing of 0.2 eV. Each energy had a search for lower electronic states. rev-vdW-DF2's also tested for a magnet, and the other methods have spin only where it found one. Wavenumbers are with the slab held still, so by the reduced mass the stretch of a bond to one of its atoms is too low, by up to about half where that atom is much the lighter. Reactants and products are each at their lowest found, and apart, from runs that aren't among those timed here. Atoms count as bonded within 1.22 times the sum of their covalent radii plus 0.1 Å, and hollows of different stacking aren't told apart.", "search": "The learned potential PET-MAD began 36 scans and 80 guesses with the bonds half made, and refined the lowest, which it also tried at 24 other places. Another learned potential climbed from 32 copies of the lowest tops. DFT tried 2 of the lowest paths, and a lower one may exist. Moves between sites and conformers are taken to be faster than the step. One calculator jumped between all these structures, which is the likely cause of any warning on its trajectory's energy.", "known_errors": ["Against 15 barriers of small molecules on Ru, Rh, Ir and NiAl, derived from measurements (three are those of functionals that match molecular beams, one of them RPBE), the mean absolute error was 0.41 eV (46% of the mean size) in rev-vdW-DF2, 0.50 (55%) in r²SCAN+rVV10, 0.35 (39%) in optB88-vdW and 0.16 (18%) in RPBE. On average rev-vdW-DF2 put the 7 from the gas 0.56 eV (77%) too low, the 5 splittings on the surface 0.29 eV (31%) too low and the 3 recombinations 0.28 eV (22%) too high. In rev-vdW-DF2, 29 differences between them of over 0.2 eV (0.87 on average) were 58% off, and 86% had the right sign. So rev-vdW-DF2 missed our pass mark (0.2 eV and 25%, with differences under 50% off and 85% right in sign). RPBE met it. Trends between faces are barely tested. No measured case had a halogen, a precursor or a large ligand, or was on Mo or a silicide.", "In all 26 whole reactions that were checked against tabulated enthalpies (of metal halides, carbonyls and RuO₄), all four methods put the way from the gaseous precursor to the film too far uphill, by a mean 1.6 to 1.9 eV a molecule (47% to 57% of the mean size). Their spread doesn't show this error, and how it's shared among the steps is unknown.", "A random 162 steps were searched again on PET-MAD alone, about three times as hard and from another seed. In rev-vdW-DF2 its top was over 0.1 eV lower (about 14% of a typical barrier) in 24, and that much higher in 11. Only 10 of the lower ones were converged saddles that lead to the products, and those were at most 0.5 eV lower.", "As a test of the program alone, VASP made r²SCAN+rVV10 single points on the same structures for 1099 steps of smaller fragments without spin. Its barriers differed from our DFT code's by a mean 0.004 eV (0.6% of their mean size), and by at most 0.03."], "outcome": "The top is a saddle that was converged on DFT's forces, with a negative curvature along its mode. DFT relaxations from its two sides gave the structures before and after it. Those could stop at 0.05 eV/Å, so either may be a shelf and no true minimum.", "top_above_the_reactants_eV": {"rev-vdW-DF2": 3.02, "r²SCAN+rVV10": 3.38, "optB88-vdW": 3.06, "RPBE": 2.84, "range": "0.54 eV, 18% of their mean size (0.36 eV without RPBE)"}, "reaction_energy_eV": {"rev-vdW-DF2": 2.72, "r²SCAN+rVV10": 3.04, "optB88-vdW": 2.72, "RPBE": 2.61, "range": "0.43 eV, 16% of their mean size (0.32 eV without RPBE)", "signs": "agree"}, "rates": {"about": "By transition-state theory, at kT/h over the highest in free energy of the top and the two sides, with no tunnelling, diffusion or count of equivalent paths. Where two fragments meet, a constant is per site, and is to be multiplied by both coverages. The adsorbate's atoms vibrate harmonically on a rigid slab, with imaginary modes and those under 50 cm⁻¹ raised to that, which understates the entropy of what is loosely bound.", "°C": [200, 300, 400], "forward": {"rev-vdW-DF2_zero_point_change_to_the_top_eV": -0.13, "rev-vdW-DF2_prefactor_over_the_top_at_300_°C_per_s": "2.1e+13", "log10_rate_constant_per_s": {"rev-vdW-DF2": [-17.6, -12.2, -8.3], "r²SCAN+rVV10": [-21.4, -15.3, -11.0], "optB88-vdW": [-17.9, -12.4, -8.6], "RPBE": [-15.6, -10.5, -6.9], "range": [5.8, 4.8, 4.1], "range_without_RPBE": [3.8, 3.1, 2.7]}}, "backward": {"rev-vdW-DF2_zero_point_change_to_the_top_eV": 0.0, "rev-vdW-DF2_prefactor_over_the_top_at_300_°C_per_s": "2.6e+13", "log10_rate_constant_per_s": {"rev-vdW-DF2": [10.1, 10.7, 11.2], "r²SCAN+rVV10": [9.8, 10.4, 10.9], "optB88-vdW": [9.8, 10.5, 11.0], "RPBE": [11.0, 11.4, 11.8], "range": [1.2, 1.0, 0.9], "range_without_RPBE": [0.3, 0.3, 0.3]}}}, "in_rev-vdW-DF2": {"apart": {"Ti(NH)I*": "Ti to 1 N and 4 Ti; I to 1 Ti; N to 1 Ti", "Ti(HI)N*": "Ti to 1 N and 4 Ti; N to 1 Ti"}, "along_the_path": {"before": {"eV_against_the_top_on_the_structures_mesh": -3.03, "parting_N3–H4_Å": 1.02, "forming_I2–H4_Å": 5.11, "bonded": "Ti to 1 N and 4 Ti; I to 1 Ti; N to 1 Ti"}, "top": {"eV_against_the_top_on_the_structures_mesh": 0.0, "parting_N3–H4_Å": 2.83, "forming_I2–H4_Å": 1.64, "bonded": "Ti to 1 N and 4 Ti; N to 1 Ti"}, "after": {"eV_against_the_top_on_the_structures_mesh": -0.19, "parting_N3–H4_Å": 5.01, "forming_I2–H4_Å": 1.75, "bonded": "Ti to 1 N and 4 Ti; N to 1 Ti"}}, "at_the_top": {"bonds_to_the_slab_Å": {"Ti1–N(s)": [1.94], "Ti1–Ti(s)": [2.75, 3.01, 3.02, 3.12], "N3–Ti(s)": [1.9]}, "own_bonds_Å": {"Ti1–I2": 2.96, "Ti1–N3": 1.74, "I2–H4": 1.64}, "bader_charge_e": -0.09, "bader_charges_e": {"Ti1": 1.13, "I2": -0.0, "N3": -1.23, "H4": 0.01}, "work_function_eV": {"clean": 3.17, "with_it": 2.87}, "d_band_centre_of_the_bonded_atoms_when_clean_eV": 0.79, "largest_move_of_a_slab_atom_Å": 0.33, "wavenumbers_cm-1": "337i 7 19 65 95 107 193 193 322 547 807 2027", "structure_Å": "Ti1 0.00 0.00 1.96; I2 -0.24 0.57 4.85; N3 0.34 -1.70 2.04; H4 0.02 -1.05 4.78; Ti(s) -0.45 2.27 -0.13; Ti(s) 2.14 0.56 -0.10; Ti(s) -2.17 -0.31 -0.09; Ti(s) 0.42 -2.04 0.17; N(s) -0.02 0.12 0.03"}}, "run_times": ["a search for a fragment's poses with the learned potential PET-MAD (100 atoms): 364 s on 16 vCPUs (AMD EPYC).", "a search for a step's saddles with the learned potential PET-MAD (100 atoms): 1,850 s on 16 vCPUs (AMD EPYC).", "rev-vdW-DF2 search for a saddle and its ends in our DFT code, with the learned potential PET-MAD choosing the steps, 2 runs (100 atoms): 691 to 911 s each on 16 vCPUs (AMD EPYC).", "rev-vdW-DF2 relaxation of a slab in our DFT code (96 atoms): 72 s on 16 vCPUs (Intel Xeon).", "rev-vdW-DF2 single point on a slab in our DFT code, with a search for lower electronic states, 3 runs (96 to 100 atoms): 53 to 948 s each on 16 vCPUs (AMD EPYC, Intel Xeon).", "r²SCAN+rVV10 single point on a slab in our DFT code, with a search for lower electronic states, 2 runs (96 to 100 atoms): 141 to 214 s each on 16 vCPUs (AMD EPYC).", "optB88-vdW single point on a slab in our DFT code, with a search for lower electronic states, 2 runs (96 to 100 atoms): 53 to 155 s each on 16 vCPUs (AMD EPYC, Intel Xeon).", "RPBE single point on a slab in our DFT code, with a search for lower electronic states, 2 runs (96 to 100 atoms): 125 to 166 s each on 16 vCPUs (Intel Xeon).", "searches for saddles and their ends with a learned potential, and not DFT (100 atoms): 11 s on one shared H100.", "rev-vdW-DF2 force constants of an adsorbate by finite differences in our DFT code (100 atoms): 346 s on 16 vCPUs (AMD EPYC)."]}